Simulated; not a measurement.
{"formula": "KCu2InCl8", "space_group": "P-1", "property": "relaxed structure and formation energy", "method": {"name": "r²SCAN+rVV10", "program": "dft"}, "notes": ["A learned potential took the relaxation's first steps, and DFT finished it. No distortion of lower symmetry was looked for, except any that an order of spins or orbitals brings, so the crystal may be unstable against one.", "The hull is built from a list of measured and predicted phases of these elements, in the same method. Most of those were relaxed by a learned potential and then loosely by DFT, which in a few left the potential's cell as it was.", "In our tests the cohesive energies of 22 transition metals missed by 0.4 eV per atom on average, and a compound carries its elements' errors in proportion.", "A label such as Cl1 counts that element's sites, in the structure's order.", "The formation energy is relative to bcc K, fcc Cu, fcc In and Cl₂ molecules.", "Our list of phases has no other structure of this formula, so none was compared.", "Its gap is called direct or indirect in the zone of the magnetic cell, which is twice as large as the crystal's primitive cell and folds its bands.", "Without a U, the gap in r²SCAN+rVV10 of a compound with moments on an open d shell can be several times too narrow.", "r²SCAN+rVV10 can choose the wrong magnetic order, or give one to a crystal that really has none."], "caution": "Some of these results are doubtful; see the notes after them.", "structure": {"cell": {"a": 6, "b": 7.898, "c": 8.03, "alpha": 105.26, "beta": 110.16, "gamma": 103.79}, "sites": [["K", "1a", 0, 0, 0], ["Cu", "2i", 0.38, 0.3072, 0.8031], ["In", "1f", 0.5, 0, 0.5], ["Cl", "2i", 0.0915, 0.7509, 0.2433], ["Cl", "2i", 0.3193, 0.2571, 0.491], ["Cl", "2i", 0.5224, 0.379, 0.1256], ["Cl", "2i", 0.358, 0.002, 0.7642]], "relaxed_in": "r²SCAN+rVV10", "before_relaxation": {"source": "a calculated one from the Alexandria database", "space_group": "P-1", "cell": {"a": 6.141, "b": 7.871, "c": 8.322, "alpha": 106.82, "beta": 108.92, "gamma": 97.15}, "sites": [["K", "1a", 0, 0, 0], ["Cu", "2i", 0.3105, 0.3442, 0.7937], ["In", "1f", 0.5, 0, 0.5], ["Cl", "2i", 0.0869, 0.7732, 0.2806], ["Cl", "2i", 0.3027, 0.2728, 0.505], ["Cl", "2i", 0.3587, 0.4192, 0.0928], ["Cl", "2i", 0.4442, 0.0094, 0.7829]]}}, "values": {"formation_energy_eV_per_atom": -1.235, "energy_above_hull_meV_per_atom": 53, "cohesive_energy_eV_per_atom": 3.1, "band_gap_eV": 1.2, "gap_is_direct": true, "least_direct_gap_eV": 1.2, "density_g_per_cm3": 2.92, "volume_Å3_per_atom": 26.75, "magnetic_order": "antiferromagnetic", "kind_of_order_is_decided_in_this_method": true, "net_moment_μB_per_formula_unit": 0.0, "dimensions_of_bonding": 3, "is_polar": false, "nearest_neighbours_Å": {"Cu–Cl": 2.27, "In–Cl": 2.49, "K–Cl": 3.13}, "neighbours": {"K": "10 Cl at 3.13 to 3.67 Å", "Cu": "5 Cl (4 at 2.27 to 2.31 and 1 at 2.63 Å) [CuCl₅ square pyramid]", "In": "6 Cl (2 at 2.49, 2 at 2.53 and 2 at 2.54 Å) [InCl₆ octahedron, angles 82 to 98°]", "Cl1": "1 In at 2.49 Å, 1 Cu at 2.63 Å (In–Cl–Cu 130°) and 1 K at 3.13 Å", "Cl2": "1 Cu at 2.31 Å, 1 In at 2.53 Å (Cu–Cl–In 88°) and 1 K at 3.47 Å", "Cl3": "2 Cu at 2.27 and 2.29 Å (94° apart) and 1 K at 3.40 Å", "Cl4": "1 Cu at 2.31 Å, 1 In at 2.54 Å (Cu–Cl–In 87°) and 2 K at 3.32 and 3.67 Å"}, "shortest_distances_of_other_pairs_Å": {"Cu–Cu": 3.32, "Cu–In": 3.36, "K–Cu": 3.93}, "lowest_mixture_of_other_formulas": [{"formula": "CuCl2", "space_group": "C2/m", "share_of_atoms": 0.5, "formation_energy_eV_per_atom": -0.804, "structure_is_from": "the Materials Project"}, {"formula": "K3InCl6", "space_group": "P2_1/c", "share_of_atoms": 0.278, "formation_energy_eV_per_atom": -2.017, "structure_is_from": "the Materials Project"}, {"formula": "InCl3", "space_group": "C2/m", "share_of_atoms": 0.222, "formation_energy_eV_per_atom": -1.461, "structure_is_by_analogy": true}], "energy_above_that_mixture_meV_per_atom": 53}, "notes_on_the_results": {"notes": ["The crystal's relaxation moved far from the starting structure.", "Through its 5 Cl, Cu shares edges with 1 Cu and 1 In, and a corner with 1 In. Through its 6 Cl, In shares edges with 2 Cu, and corners with 2 Cu. That count leaves out K."], "on_the_method": {"known_error": "On compounds with a large volume per atom in our tests, it missed measured formation enthalpies by 0.06 eV per atom and volumes by 1.7% on average. Its competing phases and elements may have used any of our builds. Put on one zero, their energies agreed within 0.13 meV per atom in nine of ten, but about one magnetic run in fifty ended in another state."}}, "run_times": {"relaxation_and_ground_state": ["The learned potential PET-MAD, first guess at the structure, which DFT may not use (12 atoms): 16 s on 4 vCPUs (AMD EPYC).", "r²SCAN+rVV10 single point, 36 runs: from 5 s (12 atoms, 72 k-points, spin-polarised, light settings) to 67 s (24 atoms, 90 k-points, spin-polarised) on 16 vCPUs, summing to 11 min.", "r²SCAN+rVV10 relaxation, 2 runs (12 atoms, 72 k-points, spin-polarised): 20 s (2 steps) and 50 s (10 steps) on 16 vCPUs (Intel Xeon).", "r²SCAN+rVV10 single point with band energies, 2 runs (24 atoms, 90 k-points, spin-polarised): 71 s (bands at 52 k-points) and 1.7 min (bands at 77 k-points) on 16 vCPUs (Intel Xeon).", "Together these used 4.1 vCPU-hours."]}}